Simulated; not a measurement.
{"formula": "Y3AsO6", "space_group": "Cmc2_1", "property": "surface energy and band edges", "of": {"face": "(0 2 1)", "terminations": ["half a plane of O, with YO2 at 0.20 Å beneath it as cut", "half a plane of O, with As at 0.38 Å beneath it as cut"]}, "method": {"name": "r²SCAN on a slab", "program": "dft"}, "notes": ["The cut leaves half of one plane on each side, and a face that ends in a whole plane can have very different values.", "The cut breaks 12.7 Y–O (2.14 to 2.71 Å) and 2.1 As–O (1.83 Å) bonds per nm², for the two new faces together.", "The slab's two sides differ, so its energy and stress are their means, and any pair of numbers is in the order of the terminations.", "The slab is bare and stoichiometric. A learned potential (PET-OMat) chose its cut.", "The remaining notes are on the crystal's structure and ground state.", "The gap in r²SCAN is typically 20 to 30% too narrow, by our tests."], "caution": "Some of these results are doubtful; see the notes after them.", "values": {"mean_surface_energy_J_per_m2": null, "ionisation_energy_eV": null, "electron_affinity_eV": null}, "structure": {"cell": {"a": 8.775, "b": 11.015, "c": 5.864}, "sites": [["Y", "4a", 0, 0.0973, 0], ["Y", "8b", 0.1952, 0.3924, 0.0406], ["As", "4a", 0, 0.3243, 0.5922], ["O", "4a", 0, 0.279, 0.1281], ["O", "4a", 0, 0.4611, 0.7704], ["O", "8b", 0.1536, 0.2447, 0.7266], ["O", "8b", 0.1637, 0.0133, 0.2692]], "relaxed_in": "r²SCAN", "starting_structure": "a calculated one from the Alexandria database", "slab": {"atoms": 200, "thickness_A": 20.1, "surface_cell": {"a": 9.16, "b": 15.43, "gamma": 92.8}}}, "ground_state": {"method": "r²SCAN", "program": "dft", "energy_above_hull_meV_per_atom": 72, "magnetic_order": "none"}, "notes_on_the_results": {"notes": ["As cut, the slab has an electric field inside, from a polar cut or from charge that passes between its sides, and it wasn't relaxed. Another termination of this face needn't have one. Such a field tilts a slab's levels, and makes its energy depend on its thickness. So its figures are unreliable, and none is given as a value."], "on_the_method": {"known_error": "None applies, since it gives no value."}}, "run_times": {"this_property": ["The learned potential PET-OMat, first guess at the structure, which DFT may not use (20 atoms): 10 s on 4 vCPUs (Intel Xeon).", "The learned potential PET-OMat, screening and relaxations of candidate slabs, 5 runs (at most 128 atoms): from 1.8 min (1 face) to 12 min (13 faces) on 16 vCPUs, summing to 27 min.", "r²SCAN single point, 23 runs: from 6 s (40 atoms, 6 k-points, cell with vacuum) to 13 min (120 atoms, 32 k-points, cell with vacuum) on 16 vCPUs, summing to 68 min.", "r²SCAN single point, 6 runs: from 22 s (20 atoms, 48 k-points) to 57 s (20 atoms, 140 k-points) on 4 vCPUs (Intel Xeon), summing to 3.8 min.", "r²SCAN relaxation in a fixed cell, 6 runs (cell with vacuum): from 17 s (40 atoms, 9 k-points, 6 steps) to 4.5 min (120 atoms, 6 k-points, 10 steps) on 16 vCPUs, summing to 9.6 min.", "r²SCAN single point with band energies, 3 runs (cell with vacuum): from 1.8 min (60 atoms, 12 k-points, bands at 29 k-points) to 2.6 min (120 atoms, 6 k-points, bands at 17 k-points) on 16 vCPUs, summing to 6.4 min.", "r²SCAN single point with band energies (20 atoms, 36 k-points, bands at 1 k-point): 16 s on 4 vCPUs (Intel Xeon).", "HSE06 single point with band energies (20 atoms, 36 k-points, bands at 2 k-points): 35 s on 16 vCPUs (Intel Xeon).", "HSE06 single point, 2 runs (40 atoms, 6 k-points, cell with vacuum): 71 to 86 s each on 16 vCPUs.", "Together these used 31 vCPU-hours.", "These runs were for 7 cuts of its faces together."]}}